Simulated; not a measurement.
{"formula": "Ca2Sn", "space_group": "Pnma", "property": "point defect", "of": {"defect": "interstitial Sn"}, "method": {"name": "r²SCAN supercell at one k-point, searched from several starting structures in PBEsol, corrected for its size, and set against HSE06's band edges", "program": "VASP 6.6.1, with our DFT code for the band edges and the permittivity, and pydefect 0.10.1 for the correction"}, "notes": ["Charges from +4 to 0 were calculated, in a supercell of 48 atoms whose images lie 12.4 Å apart. There, at one mean-value k-point, away from Γ, VASP relaxed 22 defect structures with PBEsol, and then, with r²SCAN, the best at each charge that the defect held. A relaxation stops, often at its first step in the second functional, once it is predicted to gain under 4 meV more in the first or 8 meV in the second, and that gain is counted. One that runs out of steps may have up to 50 meV left. The size correction (after Kumagai and Oba) uses a static permittivity of 22 to 26 by axis, from our DFT code's perturbation theory with r²SCAN. That functional gives this crystal a direct gap of only 0.31 eV, so the permittivity is a rough one, from a coarse k-mesh that avoids the points of high symmetry.", "Only its likeliest places were calculated, so a lower one may have been missed. Only the nearest neighbours are listed, so longer bonds may be left out."], "caution": "Some of these results are doubtful; see the notes after them.", "values": {"stable_charges": null, "transition_levels": null, "formation_energy_with_fermi_level_at_valence_band_top_eV": null, "formation_energy_with_fermi_level_in_mid_gap_eV": null}, "structure": {"cell": {"a": 7.926, "b": 5.067, "c": 9.532}, "sites": [["Ca", "4c", 0.0216, 0.25, 0.1839], ["Ca", "4c", 0.1574, 0.25, 0.5715], ["Sn", "4c", 0.2508, 0.25, 0.8921]], "relaxed_in": "r²SCAN", "starting_structure": "a calculated one from the Materials Project"}, "ground_state": {"method": "r²SCAN", "program": "our DFT code", "energy_above_hull_meV_per_atom": 0, "magnetic_order": "none"}, "notes_on_the_results": {"notes": ["The band edges are HSE06's, by our DFT code, 0.4 eV apart. Aligned by the mean electrostatic potential, HSE06's valence-band top lies 0.03 eV below r²SCAN's, and its conduction-band bottom 0.04 eV above r²SCAN's, whose gap is 0.32 eV with the supercell's settings. These values leave out spin–orbit coupling, which hardly changes the ground state's gap. Unless it is said below, a deep level stays put while those edges move, so its depth changes by that edge's shift.", "The defect's levels aren't settled, since at a charge of +4 the whole cell rearranged. Started from the same rearrangement, the perfect supercell gains nothing that matters in PBEsol, so the rearrangement is the defect's own, and reaches too far for this cell.", "The study goes on without counting those runs of the defect, so none of the numbers below is settled. That leaves no calculated state at a charge of +4, though one there may be stable. It may lie far lower, so any formation energy below may be far too high, and any charge beyond those that were calculated is a guess. The states that are counted give no level in the gap.", "At a charge of 0, it has 7 Ca at 2.92 to 3.38 Å and 2 Sn at 2.95 Å, and one Ca atom has moved 1.3 Å away from it.", "Formation energy, not settled: 1.92 eV with the Fermi level in mid-gap (1.92 eV at the valence-band top and 1.92 eV at the conduction-band bottom), under the conditions of growth that favour the defect most, with a chemical potential, counted from the element at 0 K, of −0.70 eV for Sn, in equilibrium with solid CaSn from the Materials Project. Under the conditions that favour it least, it costs 1.60 eV more.", "At a charge of +4 at least one starting structure didn't settle, or rearranged the whole cell, and is left out. No run was made at a negative charge, since the search stops where PBEsol shows no level of the defect's own for more electrons, so such a state isn't ruled out.", "The remaining notes are on the crystal's structure and ground state.", "In r²SCAN, a gap as narrow as this crystal's is often half the real one, or less."], "on_the_method": {"known_error": "This sort of defect wasn't checked systematically, but donors' levels deeper than 0.1 eV were 0.4 eV from measured ones on average, and anion vacancies' 0.6 eV; formation energies were 0.5 eV off for Schottky and Frenkel pairs, nearly all in halides, and a like calculation of neutral oxygen vacancies was 0.8 eV off."}}, "run_times": {"this_property": ["Our DFT code, r²SCAN single point (12 atoms, 45 k-points): 11 s on 4 vCPUs (AMD EPYC).", "Our DFT code, HSE06 single point with band energies (12 atoms, 54 k-points, bands at 3 k-points): 4.5 min on 16 vCPUs (AMD EPYC).", "Our DFT code, r²SCAN single point with band energies (12 atoms, 54 k-points, bands at 4 k-points): 12 s on 4 vCPUs (AMD EPYC).", "Our DFT code, r²SCAN DFPT permittivity and Born charges with their ground state (12 atoms, 45 k-points): 3.5 min on 16 vCPUs (AMD EPYC).", "Our DFT code, r²SCAN DFPT Γ-point phonons with their ground state (12 atoms, 45 k-points): 17 min on 16 vCPUs (AMD EPYC).", "pydefect, finite-size charge corrections, 17 runs: 2 s each on 4 vCPUs (AMD EPYC), summing to 34 s.", "Its runs, timed or not, include those on the perfect crystal, and any on an element, but not those behind its hull of competing phases."]}}